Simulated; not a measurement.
{"formula": "Ag4AuIn", "space_group": "C2/m", "property": "Mössbauer parameters", "of": {"nucleus": "197Au"}, "method": {"name": "r²SCAN", "program": "dft", "known_error": "Those of linear gold(I) were 11 to 38% too small, and those of square-planar gold(III) up to 1.9 mm/s off, most of all where the measured one is near zero."}, "notes": ["Spin–orbit coupling is left out, which can move the gradients at and beside Au and In. In our tests it moved some heavy elements' by next to nothing, and Bi's in Bi₂Se₃ by over half."], "values": {"sites": {"Au": {"isomer_shift_mm_per_s": null, "quadrupole_splitting_mm_per_s": 0.47, "Vzz_1e21_V_per_m2": 4.29, "asymmetry": 0.38, "Vzz_axis": "towards a neighbouring In"}}}, "structure": {"cell": {"a": 9.265, "b": 4.243, "c": 5.798, "beta": 108.75}, "sites": [["Ag", "4i", 0.3324, 0, 0.1645], ["Ag", "4i", 0.3329, 0, 0.6693], ["Au", "2a", 0, 0, 0], ["In", "2c", 0, 0, 0.5]], "relaxed_in": "r²SCAN", "starting_structure": "a calculated one from the Alexandria database"}, "ground_state": {"method": "r²SCAN", "program": "dft", "energy_above_hull_meV_per_atom": 23, "magnetic_order": "none"}, "notes_on_the_results": {"notes": ["The parameters are for atoms at rest. Velocities are for the γ ray of 77.3 keV. The splitting has the sign of eQVzz, for the ground level's tabulated quadrupole moment Q of +547 mb (Stone, IAEA, INDC(NDS)-0833, 2021).", "At Au the isomer shift comes out as +1.38 mm/s.", "At Au, a coarser mesh of k-points changes the quadrupole splitting by 0.03 mm/s.", "By Löwdin's projections in the DFT code, Au's d orbitals hold 9.77 electrons, and dxy + dx²−y² − (dxz + dyz)/2 − dz² is +0.05, with z along the axis of Vzz. These counts move charge from anions to cations, so they compare only between sites with like neighbours, and to about 0.03 electron. A positive imbalance makes Vzz more positive, but uneven p orbitals, which aren't counted, often outweigh it.", "The isomer shift is against a source in Pt, from the density at the nucleus by a straight line that is fitted to the measured shifts of 12 sites. It misses those by nearly a fifth of their range, so the shift isn't given as a value."]}, "run_times": {"this_property": ["r²SCAN single point with electric field gradients (6 atoms, 3,840 k-points): 26 s on 16 vCPUs (Intel Xeon).", "r²SCAN single point with electric field gradients on a coarser k-mesh as a check (6 atoms, 1,755 k-points): 33 s on 4 vCPUs (Intel Xeon).", "r²SCAN single point (6 atoms, 972 k-points): 46 s on 4 vCPUs (AMD EPYC).", "Together these used 12 vCPU-minutes."]}}